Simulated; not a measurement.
{"formula": "V2WTe6", "space_group": "C2/m", "property": "band gap", "method": {"name": "HSE06, without phonons or spin–orbit coupling", "program": "dft", "known_error": "In our tests HSE06 left no gap in two magnets that are measured to have one of about 1 eV or more."}, "notes": ["The calculation keeps the crystal's symmetry, so it could miss a gap that needs orbitals or charges to order, or atoms to pair.", "The remaining notes are on the crystal's structure and ground state.", "r²SCAN+rVV10 can give a metal moments that are too large, or that the real one lacks, and can choose the wrong order."], "caution": "The crystal's structure or ground state is in some doubt; see the notes after the results.", "values": {"band_gap_eV": 0.0}, "structure": {"cell": {"a": 17.418, "b": 3.586, "c": 8.135, "beta": 112.78}, "sites": [["V", "4i", 0.3459, 0, 0.6939], ["W", "2a", 0, 0, 0], ["Te", "4i", 0.1681, 0, 0.0767], ["Te", "4i", 0.1719, 0, 0.5712], ["Te", "4i", 0.4956, 0, 0.2522]], "relaxed_in": "r²SCAN+rVV10", "starting_structure": "a guess, made by putting other elements into a known structure and scaling its cell"}, "ground_state": {"method": "r²SCAN+rVV10", "program": "dft", "energy_above_hull_meV_per_atom": 131, "band_gap_eV": 0.0, "band_gap_with_spin_orbit_eV": 0.0, "magnetic_order": "antiferromagnetic"}, "notes_on_the_results": {"notes": ["The bands touch, cross or nearly do, so any gap is under 0.05 eV.", "The band edges aren't followed once the gap has closed, so how far the bands overlap or have crossed is unknown.", "The remaining notes are on the crystal's structure and ground state.", "The ground state's bands, in r²SCAN+rVV10, touch or overlap only slightly, and that functional can close a real gap."]}, "run_times": {"this_property": ["HSE06 single point with band energies, 3 runs (9 atoms, 80 k-points, spin-polarised): from 2.0 min (bands at 14 k-points) to 2.3 min (bands at 10 k-points) on 16 vCPUs (AMD EPYC), summing to 6.5 min.", "PBEsol+U single point, 6 runs (9 atoms, 15 k-points, spin-polarised): 12 to 15 s each on 4 vCPUs (AMD EPYC), summing to 78 s.", "PBEsol+U search for the lowest filling of the orbitals (9 atoms, 15 k-points, spin-polarised, light settings): 2.8 min on 4 vCPUs (AMD EPYC).", "Together these used 2.0 vCPU-hours."]}}